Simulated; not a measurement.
{"material": "amorphous SiO₂/largely crystalline HfO₂ with an oxide layer of 75% B and 25% Nb", "family": "dipole layers between amorphous silica and largely crystalline hafnia", "design": {"dopant": "Nb", "codopant": "B", "share": 75}, "added_cations_1e14_per_cm2": {"B": 5.44, "Nb": 1.81}, "method": "Learned potentials made this structure. NEP89 quenched the two films, and PET-MAD relaxed them, and then, with every mass set to 25 u, melted the middle of the stack at 5000 K, held it at 3200 K for 4.5 ps, cooled it to 1400 K in 9 ps and then to 100 K, and relaxed it. r²SCAN at 500 eV (PAW, Γ point, dipole correction) then relaxed it for up to 12 steps, towards 0.12 eV/Å. Atoms tagged 0 stayed where the potentials put them, and those tagged 2 moved as one body. The undoped stacks' and crystalline oxides' values were calculated beforehand in the DFT code, with the same PAW files. A threshold shift is the vacuum step of a blank, which is the same stack with a layer of HfO₂, less this stack's.", "check_against_measurements": "This method missed its check: for six elements, differences between mean shifts were 0.32 V off, where 0.25 was allowed and predicting no change gives 0.44. That supports a large change's direction, and not its size. The other quantities are unchecked. No measured shift was compared for B. No measured shift was compared for Nb.", "limits": "There is no silicon channel, gate metal or fixed charge, and the layer was put at the interface by hand. The potentials have no explicit long-range electrostatics. PET-MAD's energies favour large dipoles more than r²SCAN's do, so it probably exaggerates differences between layers. The slab's free faces can set its gap. The melt's height is fixed by an assumed volume for each oxide, which the added thickness mostly repeats.", "note": "This is one small glass. Its step scatters from glass to glass by 0.6 to 1.2 V, depending on the layer, so only the mean of many is a prediction. A state's shares are as the DFT code divides it among the atoms, and another division would give other shares.", "zero_of_the_shifts": "The blank only adds HfO₂ to HfO₂, which should shift nothing, yet its vacuum step lies 0.26 ± 0.05 V from that of the stack with no layer, for an unknown cause. So the zero of these shifts is unsure by about that much, and those from the blank were mostly more negative than the measured ones. This layer's mean shift is negative from the blank and positive from the stack with no layer, so the calculation doesn't show which way it moves a threshold.", "threshold_shift_of_all_cells_V": {"mean": -0.099, "standard_error": 0.079, "cells": 126, "mean_from_the_stack_with_no_layer": 0.168}, "r2SCAN": {"vacuum_step_hafnia_less_silica_eV": -1.361, "slab_gap_eV": 3.308, "highest_filled_state_shares": {"O": 0.95, "Si": 0.0, "Hf": 0.05, "B": 0.0, "Nb": 0.0}, "lowest_empty_state_shares": {"O": 0.31, "Si": 0.01, "Hf": 0.02, "B": 0.02, "Nb": 0.64}, "threshold_shift_V": -0.198, "largest_force_left_eV_per_angstrom": 0.057, "dopants": {"B": {"effective_coordination_number": 2.98, "oxygen_bond_angstrom": 1.37, "share_of_its_oxygens_on_Si": 0.12, "share_of_its_oxygens_on_Hf": 0.69}, "Nb": {"effective_coordination_number": 4.66, "oxygen_bond_angstrom": 1.932, "share_of_its_oxygens_on_Si": 0.22, "share_of_its_oxygens_on_Hf": 0.56}}, "Si_O_Si_bridges": 45, "oxygens_on_one_Si": 6, "O_O_bonds": 0}, "structure_from_the_learned_potentials": {"cell_angstrom": [10.5, 10.5, 29.0], "elements": "O O Si O O O O Si Si O O Si O O O Si O O Si Si Si O O Si O O O Si O O Si Si O O O O O Si Si O O O Si Si O O Si O O Si O O O O O O O O O Si O Si Si O O O O Si Si O O Si O Hf O Hf O Hf Hf O O Hf Hf O O O O Hf O O O O O O O Hf O Hf O Hf O Hf O O Hf O O Hf O O O Hf O Hf O O O O O Hf O O O Hf O O O O Hf Hf O Hf Hf Hf O O O Hf O O O O O Hf O O O B O O O Nb O B O O Nb O O O B B B B O O", "tags": "0111010001010011100100100000110011000100101011101110101000011010111101111122111211212222112221121111121221112222222211111211121212211212222112221111111111111111111111", "positions_angstrom": [[2.293, 9.936, 7.202], [7.816, 0.488, 10.087], [6.241, 7.974, 11.898], [2.386, 5.843, 10.638], [10.026, 10.475, 7.408], [0.277, 5.906, 12.362], [7.614, 9.796, 6.099], [3.198, 8.731, 6.608], [0.568, 2.601, 8.675], [1.979, 2.442, 14.444], [9.346, 1.275, 5.311], [4.186, 10.249, 11.709], [1.461, 1.271, 8.683], [9.196, 4.045, 5.442], [6.236, 3.48, 11.945], [6.58, 5.958, 9.797], [9.134, 6.819, 14.367], [6.15, 9.936, 8.254], [1.002, 10.329, 8.102], [7.804, 3.879, 11.644], [3.392, 6.002, 7.484], [3.493, 7.612, 7.761], [8.484, 4.723, 12.856], [0.441, 7.893, 5.808], [5.853, 1.203, 6.293], [0.282, 7.858, 7.449], [1.754, 5.787, 7.551], [6.083, 5.442, 6.75], [6.819, 7.431, 10.47], [5.142, 0.419, 10.573], [0.398, 6.431, 8.26], [9.341, 2.633, 6.231], [7.721, 4.849, 10.288], [3.668, 3.485, 10.767], [2.081, 8.043, 5.536], [0.166, 2.857, 7.133], [4.703, 9.292, 6.126], [2.834, 4.484, 9.776], [6.062, 10.117, 6.638], [10.09, 9.16, 5.226], [4.217, 4.87, 12.894], [6.029, 2.026, 8.753], [4.971, 5.977, 13.794], [9.2, 10.286, 6.002], [0.973, 9.37, 9.394], [1.435, 3.784, 9.347], [1.105, 9.719, 10.956], [9.614, 5.577, 7.664], [10.326, 0.268, 11.238], [4.865, 4.249, 11.553], [9.748, 2.252, 9.513], [6.267, 6.156, 8.193], [6.125, 6.713, 12.93], [4.55, 5.86, 6.283], [2.585, 10.312, 11.339], [10.116, 6.56, 5.296], [7.469, 5.895, 5.976], [5.995, 3.833, 6.754], [8.076, 2.392, 7.211], [6.301, 0.564, 9.455], [4.798, 8.724, 11.818], [9.087, 5.544, 6.087], [9.135, 1.284, 10.654], [3.85, 4.76, 8.454], [1.119, 8.22, 11.637], [2.405, 9.871, 15.266], [5.234, 5.464, 10.547], [1.039, 6.656, 11.161], [6.465, 2.39, 7.236], [8.581, 2.445, 11.665], [0.139, 6.597, 9.81], [9.718, 5.545, 13.547], [9.992, 7.34, 20.21], [6.175, 8.446, 18.383], [4.694, 0.542, 21.764], [8.186, 1.803, 23.343], [2.976, 1.953, 19.425], [1.054, 5.926, 19.512], [3.584, 3.039, 17.777], [6.432, 2.954, 23.772], [4.403, 7.407, 18.487], [3.292, 0.978, 14.762], [9.932, 4.389, 22.241], [9.038, 9.872, 13.889], [4.694, 5.791, 21.759], [9.939, 0.513, 23.717], [1.183, 0.547, 21.76], [4.688, 7.051, 23.34], [8.176, 7.686, 17.937], [1.015, 7.918, 18.693], [9.942, 8.204, 23.77], [8.19, 8.519, 21.957], [4.691, 8.518, 21.952], [5.558, 10.282, 17.74], [8.204, 0.907, 16.57], [4.687, 1.803, 23.343], [4.36, 1.824, 16.272], [4.777, 5.806, 19.634], [0.537, 4.978, 17.849], [6.429, 1.637, 17.158], [6.172, 9.69, 20.092], [1.184, 1.804, 23.342], [5.251, 2.198, 18.702], [1.183, 3.271, 21.95], [1.186, 7.054, 23.337], [9.777, 2.732, 16.402], [4.007, 6.972, 14.554], [9.733, 3.464, 18.33], [6.443, 0.513, 23.715], [4.686, 3.265, 21.948], [2.936, 5.762, 23.702], [9.939, 9.641, 22.244], [8.182, 5.797, 21.76], [2.935, 4.384, 22.238], [8.184, 3.27, 21.952], [1.178, 5.794, 21.757], [6.36, 4.336, 20.033], [2.866, 5.09, 19.948], [7.382, 8.994, 12.46], [4.092, 6.41, 16.482], [4.634, 4.827, 17.882], [2.936, 8.201, 23.768], [3.004, 9.921, 20.133], [4.63, 0.482, 19.669], [9.908, 4.788, 20.106], [6.437, 5.762, 23.716], [1.493, 10.426, 17.846], [6.436, 8.203, 23.774], [1.346, 8.931, 16.665], [6.442, 9.637, 22.246], [8.194, 0.546, 21.762], [1.327, 0.742, 19.595], [8.319, 6.36, 19.754], [6.435, 4.388, 22.243], [6.699, 3.281, 16.07], [9.934, 2.955, 23.77], [2.936, 0.512, 23.71], [8.188, 7.051, 23.344], [2.935, 2.953, 23.768], [5.572, 5.104, 15.069], [10.337, 9.674, 19.989], [1.189, 8.521, 21.946], [9.933, 5.763, 23.712], [2.94, 9.637, 22.243], [0.091, 4.67, 14.61], [7.277, 8.652, 14.825], [7.672, 2.643, 18.668], [9.387, 1.432, 16.152], [10.254, 0.61, 15.456], [9.866, 8.808, 15.918], [6.086, 7.354, 16.573], [1.322, 3.668, 15.673], [1.685, 2.641, 17.233], [0.115, 8.43, 19.597], [10.421, 2.11, 19.456], [7.999, 4.858, 18.444], [8.002, 7.297, 15.947], [2.402, 7.3, 16.672], [2.877, 4.607, 16.056], [4.3, 0.531, 13.134], [7.226, 3.869, 19.062], [6.698, 4.55, 15.672], [9.683, 9.904, 15.089], [7.904, 9.14, 13.698], [7.744, 5.408, 15.905], [6.469, 7.015, 19.897]]}, "structure_after_r2SCAN": {"cell_angstrom": [10.5, 10.5, 29.0], "elements": "O O Si O O O O Si Si O O Si O O O Si O O Si Si Si O O Si O O O Si O O Si Si O O O O O Si Si O O O Si Si O O Si O O Si O O O O O O O O O Si O Si Si O O O O Si Si O O Si O Hf O Hf O Hf Hf O O Hf Hf O O O O Hf O O O O O O O Hf O Hf O Hf O Hf O O Hf O O Hf O O O Hf O Hf O O O O O Hf O O O Hf O O O O Hf Hf O Hf Hf Hf O O O Hf O O O O O Hf O O O B O O O Nb O B O O Nb O O O B B B B O O", "tags": "0111010001010011100100100000110011000100101011101110101000011010111101111122111211212222112221121111121221112222222211111211121212211212222112221111111111111111111111", "positions_angstrom": [[2.293, 9.936, 7.202], [7.812, 0.494, 10.084], [6.203, 7.942, 11.865], [2.391, 5.82, 10.649], [10.026, 10.475, 7.408], [0.262, 5.883, 12.347], [7.614, 9.796, 6.099], [3.198, 8.731, 6.608], [0.568, 2.601, 8.675], [1.956, 2.413, 14.369], [9.346, 1.275, 5.311], [4.175, 10.219, 11.683], [1.461, 1.271, 8.683], [9.196, 4.045, 5.442], [6.246, 3.427, 11.912], [6.588, 5.927, 9.789], [9.114, 6.821, 14.316], [6.15, 9.936, 8.254], [1.002, 10.329, 8.102], [7.812, 3.851, 11.637], [3.392, 6.002, 7.484], [3.493, 7.612, 7.761], [8.47, 4.701, 12.854], [0.441, 7.893, 5.808], [5.853, 1.203, 6.293], [0.282, 7.858, 7.449], [1.754, 5.787, 7.551], [6.083, 5.442, 6.75], [6.81, 7.4, 10.454], [5.141, 0.403, 10.566], [0.398, 6.431, 8.26], [9.341, 2.633, 6.231], [7.731, 4.823, 10.281], [3.67, 3.443, 10.729], [2.081, 8.043, 5.536], [0.166, 2.857, 7.133], [4.703, 9.292, 6.126], [2.834, 4.47, 9.772], [6.062, 10.117, 6.638], [10.09, 9.16, 5.226], [4.218, 4.8, 12.854], [6.029, 2.026, 8.753], [4.945, 5.927, 13.746], [9.2, 10.286, 6.002], [0.974, 9.36, 9.383], [1.43, 3.787, 9.34], [1.099, 9.698, 10.946], [9.614, 5.577, 7.664], [10.324, 0.248, 11.226], [4.876, 4.192, 11.514], [9.75, 2.243, 9.511], [6.267, 6.156, 8.193], [6.093, 6.684, 12.896], [4.55, 5.86, 6.283], [2.579, 10.292, 11.312], [10.116, 6.56, 5.296], [7.469, 5.895, 5.976], [5.995, 3.833, 6.754], [8.076, 2.392, 7.211], [6.3, 0.564, 9.452], [4.759, 8.685, 11.769], [9.087, 5.544, 6.087], [9.14, 1.271, 10.65], [3.85, 4.76, 8.454], [1.118, 8.201, 11.626], [2.385, 9.828, 15.205], [5.244, 5.416, 10.525], [1.039, 6.634, 11.163], [6.465, 2.39, 7.236], [8.605, 2.429, 11.672], [0.146, 6.584, 9.81], [9.705, 5.528, 13.534], [9.982, 7.286, 20.141], [6.175, 8.425, 18.329], [4.712, 0.511, 21.684], [8.204, 1.773, 23.263], [2.977, 1.907, 19.345], [1.063, 5.873, 19.422], [3.584, 3.014, 17.701], [6.45, 2.924, 23.692], [4.407, 7.381, 18.424], [3.261, 0.949, 14.721], [9.95, 4.359, 22.161], [9.038, 9.828, 13.794], [4.711, 5.761, 21.679], [9.957, 0.482, 23.638], [1.201, 0.516, 21.68], [4.706, 7.02, 23.261], [8.178, 7.659, 17.873], [0.984, 7.861, 18.607], [9.96, 8.174, 23.69], [8.207, 8.489, 21.877], [4.709, 8.488, 21.872], [5.557, 10.258, 17.682], [8.207, 0.885, 16.48], [4.705, 1.773, 23.264], [4.364, 1.788, 16.193], [4.788, 5.784, 19.56], [0.573, 4.883, 17.774], [6.432, 1.606, 17.071], [6.18, 9.666, 20.019], [1.202, 1.774, 23.262], [5.252, 2.188, 18.606], [1.201, 3.24, 21.871], [1.203, 7.024, 23.257], [9.794, 2.699, 16.34], [3.957, 6.905, 14.497], [9.73, 3.403, 18.28], [6.461, 0.483, 23.635], [4.704, 3.235, 21.869], [2.953, 5.731, 23.623], [9.957, 9.611, 22.164], [8.2, 5.766, 21.68], [2.952, 4.354, 22.158], [8.201, 3.24, 21.873], [1.196, 5.764, 21.677], [6.39, 4.323, 19.956], [2.875, 5.042, 19.862], [7.329, 8.978, 12.417], [4.081, 6.361, 16.428], [4.672, 4.798, 17.821], [2.954, 8.171, 23.689], [3.027, 9.886, 20.051], [4.638, 0.472, 19.593], [9.923, 4.736, 20.023], [6.455, 5.731, 23.636], [1.475, 10.356, 17.766], [6.454, 8.173, 23.694], [1.332, 8.862, 16.591], [6.46, 9.606, 22.166], [8.212, 0.516, 21.682], [1.342, 0.682, 19.509], [8.308, 6.314, 19.685], [6.453, 4.358, 22.163], [6.71, 3.256, 16.008], [9.952, 2.925, 23.69], [2.954, 0.482, 23.631], [8.206, 7.021, 23.265], [2.953, 2.923, 23.688], [5.553, 5.068, 15.023], [10.342, 9.622, 19.922], [1.206, 8.491, 21.867], [9.951, 5.732, 23.633], [2.957, 9.607, 22.164], [0.08, 4.665, 14.601], [7.266, 8.66, 14.778], [7.671, 2.602, 18.605], [9.393, 1.407, 16.063], [10.242, 0.598, 15.34], [9.854, 8.804, 15.845], [6.075, 7.341, 16.5], [1.305, 3.613, 15.633], [1.706, 2.519, 17.131], [0.099, 8.374, 19.524], [10.431, 2.05, 19.388], [8.017, 4.822, 18.357], [7.978, 7.29, 15.888], [2.388, 7.226, 16.636], [2.88, 4.538, 16.044], [4.287, 0.491, 13.112], [7.239, 3.84, 18.976], [6.693, 4.529, 15.613], [9.678, 9.884, 14.996], [7.887, 9.123, 13.637], [7.726, 5.396, 15.842], [6.475, 6.998, 19.833]]}, "run_times": ["melt and quench of 2 cells with the learned potential PET-MAD, 64 runs (166 atoms): 2,622 to 7,358 s each on 4 vCPUs (AMD EPYC, Intel Xeon).", "r²SCAN relaxation, 128 runs (166 atoms): 108 to 1,376 s each on 16 vCPUs (AMD EPYC, Intel Xeon).", "HSE06 single point, 4 runs (166 atoms): 600 to 848 s each on 16 vCPUs (AMD EPYC, Intel Xeon)."]}